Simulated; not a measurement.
{"formula": "CsRbBr2", "space_group": "P4/mmm", "property": "spin–orbit splittings at the band edges", "method": {"name": "r²SCAN with spin–orbit coupling", "program": "dft", "known_error": "In our tests on 11 semiconductors with no atom heavier than tellurium, r²SCAN's split-off energies were typically 5% under the measured ones (in Carrier and Wei, arXiv:cond-mat/0403409), while its gaps are usually too narrow, and its spin splittings have had only one test against measurement (Sakano et al., arXiv:1205.3005)."}, "notes": ["The bands, and so the gap, were made self-consistent with spin–orbit coupling, with no atom moved.", "The crystal has an inversion, which with time reversal keeps every level twofold, so no band's spins are split.", "The remaining notes are on the crystal's structure and ground state.", "The gap of a halide in r²SCAN+rVV10 is typically 25 to 35% too narrow, by our tests."], "caution": "The crystal's structure or ground state is in some doubt; see the notes after the results.", "values": {"r²SCAN_gap_without_the_coupling_eV": 4.87, "r²SCAN_gap_with_the_coupling_eV": 4.69, "valence_top_at": "Γ", "conduction_bottom_at": "Γ", "valence_spin_splitting_meV": 0, "valence_spin_splitting_coefficient_α_eV_Å": 0, "conduction_spin_splitting_meV": 0, "conduction_spin_splitting_coefficient_α_eV_Å": 0}, "structure": {"cell": {"a": 4.991, "c": 7.059}, "sites": [["Cs", "1a", 0, 0, 0], ["Rb", "1d", 0.5, 0.5, 0.5], ["Br", "1b", 0, 0, 0.5], ["Br", "1c", 0.5, 0.5, 0]], "relaxed_in": "r²SCAN+rVV10", "starting_structure": "a calculated one from the Open Quantum Materials Database"}, "ground_state": {"method": "r²SCAN+rVV10", "program": "dft", "energy_above_hull_meV_per_atom": 36, "magnetic_order": "none"}, "notes_on_the_results": {"notes": ["Without the coupling, neither edge is a threefold level that lies clear of the other bands, so no split-off energy is given.", "The remaining notes are on the crystal's structure and ground state.", "Another structure of this formula, one from Alexandria in space group R-3m, lies 10 meV per atom below the crystal."]}, "run_times": {"this_property": ["r²SCAN single point, 2 runs (4 atoms): 4 s (64 k-points) and 5 s (216 k-points) on 4 vCPUs (Intel Xeon).", "r²SCAN single point with band energies, 4 runs (4 atoms, 64 k-points): from 4 s (bands at 5 k-points) to 8 s (bands at 58 k-points) on 4 vCPUs (Intel Xeon), summing to 21 s.", "r²SCAN+SOC single point with band energies (4 atoms, 64 k-points, with a search for the band edges over many further k-points): 6 s on 16 vCPUs (Intel Xeon).", "Together these used 3.6 vCPU-minutes."]}}